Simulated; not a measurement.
{"formula": "MnSnVCl6", "space_group": "P-31c", "property": "altermagnetism and spin splitting", "method": {"name": "r²SCAN+U+rVV10 (U = 1.7 eV on Mn and 1 eV on V)", "program": "dft", "known_error": "Its classing of a given order agreed with a second analysis for all 137 antiferromagnets in our tests, so it is as sure as the calculated order and structure."}, "notes": ["In the calculated order, spins are parallel out to 3.74 Å, and opposed in all of the Mn–V pairs at 6.07 Å and in none of the Mn–Mn pairs at 6.47 Å. The real crystal's pattern can be another.", "The values leave out spin–orbit coupling.", "The remaining notes are on the crystal's structure and ground state.", "In our tests on five chlorides and bromides, the gap in r²SCAN with a U was up to 1.5 eV too narrow.", "With spin–orbit coupling a gap in r²SCAN+U+rVV10 is usually too narrow, so it needn't be nearer the real one than the gap without.", "r²SCAN+U+rVV10 can choose the wrong magnetic order, or give one to a crystal that really has none."], "structure": {"cell": {"a": 6.471, "c": 12.145}, "sites": [["Mn", "2c", "1/3", "2/3", 0.25], ["Sn", "2b", 0, 0, 0], ["V", "2d", "2/3", "1/3", 0.25], ["Cl", "12i", 0.0047, 0.3638, 0.6332]], "relaxed_in": "r²SCAN+U+rVV10 (U = 1.7 eV on Mn and 1 eV on V)", "starting_structure": "a calculated one from the Alexandria database"}, "values": {"is_altermagnet": false, "largest_spin_moment_within_a_sphere_μB": 4.49}, "ground_state": {"method": "r²SCAN+U+rVV10", "program": "dft", "energy_above_hull_meV_per_atom": 29, "magnetic_order": "antiferromagnetic"}, "notes_on_the_results": {"notes": ["It isn't an altermagnet, since an inversion takes one spin's atoms to the other's, which makes the two spins' bands the same at every k-point. None of the orders that were searched is one."]}}